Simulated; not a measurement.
{"formula": "La3Ir2Si2", "space_group": "Cmcm", "property": "electric field gradients and quadrupole couplings", "method": {"name": "r²SCAN", "program": "dft", "known_error": "These runs use's own PAW data, which differ from the ground state's."}, "notes": ["The gradients are for atoms at rest. Vzz is the tensor's principal value of largest size. A coupling is the size of eQVzz/h, for the isotope's tabulated quadrupole moment Q (Stone, IAEA, INDC(NDS)-0833, 2021). A site's number counts its element's sites in the structure's order.", "Spin–orbit coupling is left out, which can move the gradients at and beside Ir. In our tests it moved some heavy elements' by next to nothing, and Bi's in Bi₂Se₃ by over half."], "caution": "Some of these results are doubtful; see the notes after them.", "values": {"sites": {"La1": {"Vzz_1e21_V_per_m2": 10.3, "asymmetry": 0.77, "isotope": "139La", "quadrupole_coupling_size_MHz": 51.3, "highest_NQR_line_MHz": 10.3}, "La2": {"Vzz_1e21_V_per_m2": 16.2, "asymmetry": 0.36, "isotope": "139La", "quadrupole_coupling_size_MHz": 80.8, "highest_NQR_line_MHz": 17.1}, "Ir1": {"Vzz_1e21_V_per_m2": 25.3, "asymmetry": 0.27, "Vzz_axis": "at 87° to its shortest bond (to Si)", "isotope": "191Ir", "quadrupole_coupling_size_MHz": 499, "highest_NQR_line_MHz": 252}, "Ir2": {"Vzz_1e21_V_per_m2": 42.3, "asymmetry": 0.15, "Vzz_axis": "along a", "isotope": "191Ir", "quadrupole_coupling_size_MHz": 834, "highest_NQR_line_MHz": 419}, "Si": {"Vzz_1e21_V_per_m2": -2.98, "asymmetry": 0.24}}}, "structure": {"cell": {"a": 4.192, "b": 11.025, "c": 13.549}, "sites": [["La", "4c", 0, 0.0247, 0.25], ["La", "8f", 0, 0.2656, 0.6046], ["Ir", "4a", 0, 0, 0], ["Ir", "4c", 0, 0.3258, 0.25], ["Si", "8f", 0, 0.4445, 0.0858]], "relaxed_in": "r²SCAN", "starting_structure": "a guess, made by putting other elements into another crystal's structure, and relaxing or resizing it with learned potentials"}, "ground_state": {"method": "r²SCAN", "program": "dft", "energy_above_hull_meV_per_atom": 26, "magnetic_order": "none"}, "notes_on_the_results": {"notes": ["By Löwdin's projections in the DFT code, Ir1's d orbitals hold 8.04 electrons, and dxy + dx²−y² − (dxz + dyz)/2 − dz² is −0.16, with z along the axis of Vzz; Ir2's d orbitals hold 8.07 electrons, and dxy + dx²−y² − (dxz + dyz)/2 − dz² is −0.08, with z along the axis of Vzz. These counts move charge from anions to cations, so they compare only between sites with like neighbours, and to about 0.03 electron. A positive imbalance makes Vzz more positive, but uneven p orbitals, which aren't counted, often outweigh it.", "The gradient at Ir1 and Ir2 is less sure than the known error says.", "At La1, La2 and Si, a coarser mesh of k-points may change the gradient by up to a quarter, or by 0.04 × 10²¹ V/m² where it is small."]}, "run_times": {"this_property": ["r²SCAN single point with electric field gradients (14 atoms, 648 k-points): 2.9 min on 4 vCPUs (Intel Xeon).", "r²SCAN single point with electric field gradients on a coarser k-mesh as a check (14 atoms, 324 k-points): 2.4 min on 4 vCPUs (Intel Xeon).", "r²SCAN single point (14 atoms, 324 k-points): 23 s on 16 vCPUs (AMD EPYC).", "Together these used 27 vCPU-minutes."]}}